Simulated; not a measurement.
{"material": "amorphous Si₇₁B₂₁Ca₈ oxynitride with 20% N", "nominal_atomic_percent": {"B": 7.92, "Ca": 3.02, "N": 12.45, "O": 49.81, "Si": 26.79}, "how_its_cells_were_made": "The learned potential PET-MAD-S 1.6 cooled 6 melts of about 98 atoms (starting temperature 3900 to 4500 K) at 110 to 120 K/ps, with its pressure corrected to DFT's, to 45% of their starting temperature, and then to 300 K in a few ps. VASP, in r²SCAN+rVV10 without spin, then relaxed each glass's atoms and volume at 0 K. Springs kept the hot anions from pairing. So fast a quench leaves more disorder than a real glass has, and the composition may really crystallise or unmix.", "caution": "Some of these results are doubtful; see the notes after them.", "cell": "Number 4 of 6. One cell's values scatter about the glass's.", "atoms_in_the_cell": {"B": 8, "Ca": 3, "N": 12, "O": 49, "Si": 26}, "structure": {"method": "A learned potential's quench, last relaxed in r²SCAN+rVV10 by our DFT code.", "cubic_cell_side_angstrom": 11.095, "positions_angstrom": {"B": [[6.21, 3.14, 3.49], [7.06, 1.09, 9.7], [5.62, 7.49, 0.84], [3.21, 0.26, 0.4], [4.58, 8.49, 3.23], [8.32, 0.37, 5.77], [6.92, 7.99, 7.37], [10.65, 9.46, 2.45]], "Ca": [[6.6, 6.16, 4.57], [3.48, 4.14, 6.93], [7.46, 0.81, 3.12]], "N": [[8.0, 8.56, 8.52], [7.13, 4.03, 3.09], [5.53, 2.08, 3.85], [8.46, 1.48, 9.74], [3.12, 8.91, 3.2], [7.6, 10.6, 4.96], [5.6, 8.49, 4.25], [4.73, 8.06, 1.76], [3.03, 10.13, 0.63], [3.45, 2.08, 5.86], [8.56, 0.16, 7.24], [5.76, 7.8, 10.43]], "O": [[10.41, 8.5, 6.75], [1.7, 7.36, 7.29], [1.06, 0.88, 6.46], [3.89, 5.97, 8.6], [6.39, 3.89, 8.26], [7.85, 6.32, 10.02], [9.5, 11.03, 0.51], [10.81, 7.3, 10.53], [6.67, 10.97, 9.14], [3.31, 1.53, 0.07], [8.18, 4.49, 0.6], [1.69, 9.12, 5.51], [1.14, 2.55, 4.47], [7.91, 7.3, 6.52], [5.77, 4.58, 10.63], [10.86, 0.74, 8.75], [5.83, 7.29, 7.82], [10.5, 4.61, 10.05], [10.67, 2.26, 0.1], [5.46, 4.73, 5.9], [0.94, 5.03, 3.71], [1.2, 9.83, 8.0], [0.08, 9.1, 1.24], [9.95, 6.44, 8.23], [7.07, 10.59, 1.45], [4.05, 3.09, 9.15], [6.5, 6.48, 1.23], [6.11, 1.95, 10.15], [9.6, 2.64, 7.5], [2.4, 0.98, 8.76], [2.12, 7.57, 0.82], [6.04, 2.1, 6.47], [5.0, 10.96, 5.37], [8.82, 1.6, 5.22], [8.32, 8.66, 0.14], [8.5, 2.17, 1.5], [1.53, 4.56, 6.27], [6.47, 9.36, 6.89], [2.28, 0.23, 4.19], [0.38, 9.71, 3.48], [0.91, 4.3, 1.12], [1.41, 5.96, 9.33], [9.28, 9.55, 2.54], [10.98, 6.57, 1.92], [7.89, 4.0, 6.07], [9.81, 4.27, 2.56], [1.63, 3.2, 9.94], [3.37, 8.17, 9.17], [10.25, 3.95, 5.27]], "Si": [[2.83, 2.17, 9.74], [9.23, 7.66, 7.46], [9.19, 3.02, 5.99], [0.38, 3.6, 10.87], [7.05, 5.45, 0.06], [8.39, 3.75, 2.02], [4.92, 1.52, 5.35], [1.92, 9.77, 4.05], [1.13, 0.35, 7.96], [9.26, 1.49, 0.19], [7.49, 7.9, 10.1], [0.12, 5.03, 2.35], [6.42, 3.68, 6.63], [4.8, 7.35, 9.08], [2.49, 6.89, 8.6], [8.46, 9.93, 1.15], [0.77, 4.04, 5.01], [7.47, 10.2, 7.97], [0.49, 7.61, 0.84], [6.14, 9.82, 5.14], [2.05, 1.45, 5.25], [5.61, 3.37, 9.56], [0.96, 8.72, 6.85], [10.89, 6.07, 9.5], [9.4, 1.26, 8.31], [3.15, 8.7, 1.47]]}}, "density": {"method": "The volume that VASP's r²SCAN+rVV10 gave after the learned potential's quench.", "known_error": "It was 4% from the measured density (root mean square) in 45 oxide glasses and dense films.", "g_per_cm3": 2.3}, "thermal_conductivity": {"method": "Calculated by the harmonic theory of Allen and Feldman, in r²SCAN+rVV10 without spin, by our plane-wave PAW DFT code. That relaxed the cell's atoms again at its volume, to 0.003 eV/Å, and found its force constants by perturbation theory, at 500 eV and Γ. They were interpolated to 4×4×4 wavevectors, with the long-ranged forces of the Born charges. A mode's diffusivity sums its couplings to the others by the heat flux, and we gave that sum's delta function a Gaussian's standard deviation of 1.6 meV, which is four spacings of the lower half of the modes. The modes have Bose–Einstein statistics, and the structure is frozen at every temperature. Anharmonicity, the long free paths of sound waves, any electrons' heat and a film's interfaces are left out.", "known_error": "It usually reads low, and it failed its check on films. For about 55 bulk oxide glasses at room temperature, it gave a median 0.8 of the measured value, and 0.65 to 1.1 for eight in ten. About a quarter of those were measured as diffusivities, which we multiplied by our own heat capacities. For 19 oxide and nitride films the median was 0.8 too, but that range was 0.5 to 1.6, and it predicted the changes between one laboratory's films no better than assuming none. In–Zn and In–Ga–Zn oxides read 0.45 to 0.75, and no oxide of Hf or Zr could be checked. Other temperatures are nearly unchecked, and the cold values can be much lower still, as Si₃N₄'s was at 100 K.", "at_300_k_w_per_m_k": 0.804, "along_x_y_and_z_at_300_k_w_per_m_k": [0.927, 0.747, 0.738], "by_temperature_w_per_m_k": {"100 K": 0.38, "150 K": 0.538, "200 K": 0.653, "250 K": 0.738, "300 K": 0.804, "400 K": 0.895, "500 K": 0.953, "600 K": 0.992}}, "dielectric_response": {"method": "Perturbation theory in r²SCAN+rVV10 by our DFT code, on a shifted 2×2×2 mesh, with the ions' part from the harmonic modes at Γ. One soft mode can dominate that part in a cell.", "known_error": "These weren't themselves checked against measurements. In 356 oxide cells both constants were a median 2% above those of a method in VASP, whose static constant erred by about 25% against measured oxides. That one was 1.6 to 1.8 times too high for five of nine films with much La or Zr, and only 0.4 to 0.6 of the four highest measured constants, those of Nb₂O₅, SrTa₂O₆, LaLuO₃ and a bismuth borate.", "electronic_dielectric_constant": 2.46, "static_dielectric_constant": 5.02, "mean_born_charges_e": {"B": 1.96, "Ca": 2.29, "N": -1.99, "O": -1.67, "Si": 3.19}}, "notes_on_the_results": {"caution": ["In this cell, as last relaxed in r²SCAN+rVV10 by our DFT code, boron has only two neighbours within 2 Å at 2 of 8 sites. The learned potential's fast quench often leaves such atoms, which a real glass needn't have. In r²SCAN+rVV10, cells with them typically have a harmonic mode at 1,800 to 2,100 cm⁻¹, which cells without them lack."]}, "run_times": ["r²SCAN+rVV10 relaxation, perturbation theory with a field and Allen–Feldman sums in our DFT code (98 atoms): 395 s on 16 vCPUs (AMD EPYC)."]}